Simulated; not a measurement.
{"formula": "TiPtAuAl", "space_group": "F-43m", "property": "plasma frequency and Fermi velocity", "method": {"name": "r²SCAN", "program": "The DFT code and BoltzTraP2 26.3.1", "known_error": "In our tests on 28 metals, its plasma frequencies missed the measured ones by 13% in the median and were mostly too high, most of all in the magnets Fe and FeSn, at 1.7 and 2.6 times the measured."}, "notes": ["BoltzTraP2 interpolated the bands from 120 irreducible k-points. The sums over the Fermi surface are at 300 K, without spin–orbit coupling. The plasma frequency is Drude's, unscreened. All electrons are taken to have one mean free path λ, which isn't calculated. Correlations that make electrons heavier are left out."], "structure": {"cell": {"a": 6.324}, "sites": [["Ti", "4a", 0, 0, 0], ["Pt", "4c", 0.25, 0.25, 0.25], ["Au", "4d", 0.75, 0.75, 0.75], ["Al", "4b", 0.5, 0.5, 0.5]], "relaxed_in": "r²SCAN", "starting_structure": "a calculated one from the Alexandria database"}, "values": {"plasma_frequency_eV": 4.6, "rms_fermi_velocity_1e5_m_per_s": 4.7, "resistivity_times_mean_free_path_1e-16_ohm_m2": 11.4}, "ground_state": {"method": "r²SCAN", "program": "dft", "energy_above_hull_meV_per_atom": 105, "magnetic_order": "none"}, "notes_on_the_results": {"notes": ["On their own k-mesh, these sums have 0.58 states per eV and atom at the Fermi level."]}, "run_times": {"this_property": ["r²SCAN single point with band energies, 3 runs (4 atoms, 9×9×9 k-mesh): from 6 s (bands at 56 k-points) to 11 s (bands at 320 k-points) on 4 vCPUs (AMD EPYC), summing to 25 s.", "BoltzTraP2, band interpolation and Boltzmann transport, 2 runs (4 atoms, 4 bands): 7 s (56 irreducible k-points) and 7 s (120 irreducible k-points) on 4 vCPUs (Intel Xeon).", "Together these used 2.6 vCPU-minutes."]}}